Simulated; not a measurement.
{"formula": "LiSmO2", "space_group": "P2_1/c", "property": "refractive index and optical absorption", "method": {"name": "r²SCAN by independent particles, moved to HSE06's gap, without excitons, local fields, phonons or spin–orbit coupling", "program": "our DFT code"}, "notes": ["The 4f electrons of Sm are held in the core, so every transition from or to them is missing, and the real crystal can absorb light below these onsets.", "Coordinates of k are in the reciprocal axes of the conventional cell.", "The remaining notes are on the crystal's structure and ground state.", "Sm is calculated as trivalent, with its 4f electrons held in the core, so their moment and levels are left out. Its PAW file is pslibrary's, regenerated with an added f projector that was set by agreement with VASP.", "The gap in r²SCAN is usually too narrow, but the 4f levels that are left out, above all Pr's and Tb's, can really lie inside a wide gap, and make the real one narrower still."], "caution": "The crystal's structure or ground state is in some doubt; see the notes after the results.", "values": {"refractive_index_at_long_wavelengths": 1.95, "electronic_permittivity": 3.79, "refractive_index_at_589_nm": 1.98, "refractive_index_at_589_nm_by_polarisation": {"at 6° from c": 1.97, "nearly perpendicular to the bc plane": 1.98, "along b": 1.99}, "birefringence_at_long_wavelengths": 0.018, "birefringence_at_589_nm": 0.019, "abbe_number": 43, "onset_of_direct_absorption_at_1_per_μm_eV": 5.77, "onset_above_band_gap_eV": 0.57, "onset_of_direct_absorption_at_10_per_μm_eV": 6.22, "direct_absorption_at_589_nm_per_μm": 0, "efficiency_of_an_ideal_solar_cell_0.5_μm_thick_by_direct_absorption_percent": 0.0}, "structure": {"cell": {"a": 5.686, "b": 5.995, "c": 5.675, "beta": 102.68}, "sites": [["Li", "4e", 0.1629, 0.1394, 0.1775], ["Sm", "4e", 0.2985, 0.5699, 0.1959], ["O", "4e", 0.072, 0.6331, 0.7956], ["O", "4e", 0.4143, 0.2387, 0.9835]], "relaxed_in": "r²SCAN", "starting_structure": "a calculated one from the Materials Project"}, "ground_state": {"method": "r²SCAN", "program": "our DFT code", "energy_above_hull_meV_per_atom": 0, "magnetic_order_without_4f_moments": "none"}, "notes_on_the_results": {"notes": ["Every transition is moved up by 1.02 eV, which makes the least direct gap 5.53 eV, as in HSE06. The band gap in HSE06 is 5.20 eV, and without phonons nothing is absorbed between the two.", "The transition across r²SCAN's least direct gap, at the zone-boundary point k = (0.5, 0, 0), is weak: its Kane energy 2|p|²/m is 0.08 eV, as a mean over polarisations. The first transition at that point whose mean Kane energy is 1 eV or more lies 0.98 eV higher.", "Some polarisation reaches 1 per μm at 5.74 eV, and at 5.89 eV all of them do, a spread of 0.15 eV. The first polarisation lies at 51° from c and the last at 32° from a, 85° apart.", "Up to 13 eV, the mean ε₂, smoothed, has a peak of 7.9 at 10.6 eV.", "The onsets share the error of HSE06's gap. In our tests on crystals other than halides to which it gave 4 to 6 eV, HSE06 missed 14 measured band gaps by 0.4 eV on average, nearly always too narrow, and 28 edges of absorption by as much, either way.", "The remaining notes are on the crystal's structure and ground state.", "Only estimates put some other structures of this formula higher, so one may still be lower. They rest partly on a stored DFT result in VASP's r²SCAN, shifted by a fit to the scale of our DFT code's r²SCAN, and partly on a structure that a learned potential relaxed, and DFT didn't."], "on_the_method": {"known_error": "We have no test with 4f electrons held in the core, and in our tests on 54 other crystals with direct gaps over 1.2 eV, it missed the refractive index measured below the gap by 3% on average."}}, "run_times": {"this_property": ["Our DFT code, HSE06 single point with band energies (16 atoms, 36 k-points, bands at 4 k-points): 72 s on 16 vCPUs (AMD EPYC).", "Our DFT code, r²SCAN single point with independent-particle optics, 2 runs (16 atoms, 90 k-points): 18 s (1 k-point for the optics, 49 empty bands) and 5.1 min (64 empty bands) on 4 vCPUs (AMD EPYC).", "Together these used 41 vCPU-minutes."]}}